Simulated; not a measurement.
{"series": "On surfaces of AlF₃, a metal atom takes 2 hfac in exchange for the surface's halide", "what_changes": "the face or the site", "about": "These values are gathered from the members' own records, and the series may have further members that aren't given here. A pair of members is compared in the methods that have both. The methods disagree on it if two put it in opposite orders, each by more than any stated margin, and it's otherwise too close to tell if one is within that margin. Signs are counted likewise. A percentage is null where the mean size is within the margin. Agreement between methods doesn't show that they're right.", "quantities": [{"quantity": "the energy to take up the last ligand from its acid, in eV", "methods_and_checks": ["A model of a step in thermal atomic layer etching. Materials and reagents are varied systematically, so this pair needn't be a known or workable etch. Each value is the energy of its equation's right side less the left, so a large positive one is a very unfavourable step. What isn't in square brackets is a gas. Each gas is the one written molecule, though some would condense or form dimers, as those of Al and Ga do strongly. Plane-wave PAW DFT, with no zero-point terms. Learned potentials proposed the structures, r²SCAN+rVV10 converged them, and any other method is a single point on those. RPBE has no dispersion term, so can put a state that dispersion binds, as it does a large adsorbed molecule, far too high. This sort missed our check against the temperatures at which chlorosilanes and TiCl₄ begin to etch fluoride powders, which tests only an order. Over 17 cases, the energy of an atom's whole removal from one flat face in r²SCAN+rVV10 put 28 of 38 like pairs (74%) in the measured order, where the mark was 75% and chance gives 50%. Those cases rest on seven slabs, and no other ligand or sort of surface was tested. With two or more ligands on the atom, one search alone can miss a far lower form. "], "members": [{"member": "amorphous AlF₃", "note": "[Al with 1 hfac] + Hhfac → [Al with 2 hfac] + HF. hfac is hexafluoroacetylacetonate. Its own record lists a doubt.", "r²SCAN+rVV10": -0.25, "HSE06-D3(BJ)": -0.19, "rev-vdW-DF2": -0.11, "RPBE": 0.82, "ωB97M-V": -0.26}, {"member": "α-AlF₃(01-12) at its fivefold site", "note": "[Al with 1 hfac] + Hhfac → [Al with 2 hfac] + HF. hfac is hexafluoroacetylacetonate. By a learned potential, the surface with 2 hfac on its Al atom and 2 F fewer is metastable by about 2.0 eV.", "r²SCAN+rVV10": 0.89, "HSE06-D3(BJ)": 1.32, "rev-vdW-DF2": 1.22, "RPBE": 3.0, "ωB97M-V": 0.84}, {"member": "α-AlF₃(01-12) at its sixfold site", "note": "[Al with 1 hfac] + Hhfac → [Al with 2 hfac] + HF. hfac is hexafluoroacetylacetonate. By a learned potential, the surface with 2 hfac on its Al atom and 2 F fewer is metastable by about 1.2 eV.", "r²SCAN+rVV10": 0.09, "HSE06-D3(BJ)": 0.47, "rev-vdW-DF2": 0.37, "RPBE": 1.93, "ωB97M-V": 0.08}, {"member": "α-AlF₃(01-12) with one added AlF₃ unit", "note": "[Al with 1 hfac] + Hhfac → [Al with 2 hfac] + HF. hfac is hexafluoroacetylacetonate. By a learned potential, the surface with 1 hfac on its Al atom and 1 F fewer is metastable by about 0.3 eV. Its own record lists a doubt.", "r²SCAN+rVV10": -0.9, "HSE06-D3(BJ)": -0.63, "rev-vdW-DF2": -0.57, "RPBE": 0.49, "ωB97M-V": -0.9}, {"member": "α-AlF₃(11-20)", "note": "[Al with 1 hfac] + Hhfac → [Al with 2 hfac] + HF. hfac is hexafluoroacetylacetonate. By a learned potential, the surface with 2 hfac on its Al atom and 2 F fewer is metastable by about 0.7 eV.", "r²SCAN+rVV10": -0.58, "HSE06-D3(BJ)": -0.39, "rev-vdW-DF2": -0.31, "RPBE": 1.01, "ωB97M-V": -0.6}], "agreement": {"margin": 0.03, "all methods but RPBE": {"on_each_member's_sign": {"agree": 5, "disagree": 0}, "on_each_pair's_order": {"agree": 10, "disagree": 0}}, "all methods": {"on_each_member's_sign": {"agree": 2, "disagree": 3}, "on_each_pair's_order": {"agree": 9, "disagree": 1}}, "HSE06-D3(BJ) against r²SCAN+rVV10": {"on_each_member's_sign": {"agree": 5, "disagree": 0}, "on_each_pair's_order": {"agree": 10, "disagree": 0}, "mean_difference": 0.266, "mean_absolute_difference_as_percent_of_the_mean_size": 49.1, "mean_absolute_difference_in_changes_between_members_as_percent_of_their_mean_size": 21.9}, "rev-vdW-DF2 against r²SCAN+rVV10": {"on_each_member's_sign": {"agree": 5, "disagree": 0}, "on_each_pair's_order": {"agree": 10, "disagree": 0}, "mean_difference": 0.27, "mean_absolute_difference_as_percent_of_the_mean_size": 49.8, "mean_absolute_difference_in_changes_between_members_as_percent_of_their_mean_size": 10.4}, "ωB97M-V against r²SCAN+rVV10": {"on_each_member's_sign": {"agree": 5, "disagree": 0}, "on_each_pair's_order": {"agree": 10, "disagree": 0}, "mean_difference": -0.018, "mean_absolute_difference_as_percent_of_the_mean_size": 3.3, "mean_absolute_difference_in_changes_between_members_as_percent_of_their_mean_size": 2.6}, "RPBE against r²SCAN+rVV10": {"on_each_member's_sign": {"agree": 2, "disagree": 3}, "on_each_pair's_order": {"agree": 9, "disagree": 1}, "mean_difference": 1.6, "mean_absolute_difference_as_percent_of_the_mean_size": 295.2, "mean_absolute_difference_in_changes_between_members_as_percent_of_their_mean_size": 59.5}}}, {"quantity": "the energy for the atom to leave with its ligands, in eV", "methods_and_checks": ["A model of a step in thermal atomic layer etching. Materials and reagents are varied systematically, so this pair needn't be a known or workable etch. Each value is the energy of its equation's right side less the left, so a large positive one is a very unfavourable step. What isn't in square brackets is a gas. Each gas is the one written molecule, though some would condense or form dimers, as those of Al and Ga do strongly. Plane-wave PAW DFT, with no zero-point terms. Learned potentials proposed the structures, r²SCAN+rVV10 converged them, and any other method is a single point on those. RPBE has no dispersion term, so can put a state that dispersion binds, as it does a large adsorbed molecule, far too high. This sort missed our check against the temperatures at which chlorosilanes and TiCl₄ begin to etch fluoride powders, which tests only an order. Over 17 cases, the energy of an atom's whole removal from one flat face in r²SCAN+rVV10 put 28 of 38 like pairs (74%) in the measured order, where the mark was 75% and chance gives 50%. Those cases rest on seven slabs, and no other ligand or sort of surface was tested. With two or more ligands on the atom, one search alone can miss a far lower form. "], "members": [{"member": "amorphous AlF₃", "note": "[Al with 2 hfac] → [vacancy] + AlF(hfac)₂. Its own record lists a doubt.", "r²SCAN+rVV10": 3.97, "HSE06-D3(BJ)": 3.39, "rev-vdW-DF2": 3.23, "RPBE": 0.87, "ωB97M-V": 3.83}, {"member": "α-AlF₃(01-12) at its fivefold site", "note": "[Al with 2 hfac] → [vacancy] + AlF(hfac)₂. By a learned potential, the surface with 2 hfac on its Al atom and 2 F fewer is metastable by about 2.0 eV. In r²SCAN+rVV10 the vacancy can heal by 0.7 eV.", "r²SCAN+rVV10": 4.99, "HSE06-D3(BJ)": 3.81, "rev-vdW-DF2": 3.57, "RPBE": -0.64, "ωB97M-V": 4.75}, {"member": "α-AlF₃(01-12) at its sixfold site", "note": "[Al with 2 hfac] → [vacancy] + AlF(hfac)₂. By a learned potential, the surface with 2 hfac on its Al atom and 2 F fewer is metastable by about 1.2 eV. In r²SCAN+rVV10 the vacancy can heal by 0.8 eV.", "r²SCAN+rVV10": 5.84, "HSE06-D3(BJ)": 4.74, "rev-vdW-DF2": 4.48, "RPBE": 0.55, "ωB97M-V": 5.56}, {"member": "α-AlF₃(01-12) with one added AlF₃ unit", "note": "[Al with 2 hfac] → [vacancy] + AlF(hfac)₂. Its own record lists a doubt.", "r²SCAN+rVV10": 4.01, "HSE06-D3(BJ)": 3.16, "rev-vdW-DF2": 3.01, "RPBE": 0.17, "ωB97M-V": 3.78}, {"member": "α-AlF₃(11-20)", "note": "[Al with 2 hfac] → [vacancy] + AlF(hfac)₂. By a learned potential, the surface with 2 hfac on its Al atom and 2 F fewer is metastable by about 0.7 eV. In r²SCAN+rVV10 the vacancy can heal by 0.9 eV.", "r²SCAN+rVV10": 5.11, "HSE06-D3(BJ)": 4.38, "rev-vdW-DF2": 4.0, "RPBE": 0.81, "ωB97M-V": 4.9}], "agreement": {"margin": 0.03, "all methods but RPBE": {"on_each_member's_sign": {"agree": 5, "disagree": 0}, "on_each_pair's_order": {"agree": 9, "disagree": 1}}, "all methods": {"on_each_member's_sign": {"agree": 4, "disagree": 1}, "on_each_pair's_order": {"agree": 4, "disagree": 6}}, "HSE06-D3(BJ) against r²SCAN+rVV10": {"on_each_member's_sign": {"agree": 5, "disagree": 0}, "on_each_pair's_order": {"agree": 9, "disagree": 1}, "mean_difference": -0.888, "mean_absolute_difference_as_percent_of_the_mean_size": 18.6, "mean_absolute_difference_in_changes_between_members_as_percent_of_their_mean_size": 32.4}, "rev-vdW-DF2 against r²SCAN+rVV10": {"on_each_member's_sign": {"agree": 5, "disagree": 0}, "on_each_pair's_order": {"agree": 9, "disagree": 1}, "mean_difference": -1.13, "mean_absolute_difference_as_percent_of_the_mean_size": 23.5, "mean_absolute_difference_in_changes_between_members_as_percent_of_their_mean_size": 35.5}, "ωB97M-V against r²SCAN+rVV10": {"on_each_member's_sign": {"agree": 5, "disagree": 0}, "on_each_pair's_order": {"agree": 9, "disagree": 1}, "mean_difference": -0.22, "mean_absolute_difference_as_percent_of_the_mean_size": 4.6, "mean_absolute_difference_in_changes_between_members_as_percent_of_their_mean_size": 6.4}, "RPBE against r²SCAN+rVV10": {"on_each_member's_sign": {"agree": 4, "disagree": 1}, "on_each_pair's_order": {"agree": 4, "disagree": 6}, "mean_difference": -4.43, "mean_absolute_difference_as_percent_of_the_mean_size": 92.6, "mean_absolute_difference_in_changes_between_members_as_percent_of_their_mean_size": 134.5}}}, {"quantity": "the energy of the whole removal from this site, in eV", "methods_and_checks": ["A model of a step in thermal atomic layer etching. Materials and reagents are varied systematically, so this pair needn't be a known or workable etch. Each value is the energy of its equation's right side less the left, so a large positive one is a very unfavourable step. What isn't in square brackets is a gas. Each gas is the one written molecule, though some would condense or form dimers, as those of Al and Ga do strongly. Plane-wave PAW DFT, with no zero-point terms. Learned potentials proposed the structures, r²SCAN+rVV10 converged them, and any other method is a single point on those. RPBE has no dispersion term, so can put a state that dispersion binds, as it does a large adsorbed molecule, far too high. This sort missed our check against the temperatures at which chlorosilanes and TiCl₄ begin to etch fluoride powders, which tests only an order. Over 17 cases, the energy of an atom's whole removal from one flat face in r²SCAN+rVV10 put 28 of 38 like pairs (74%) in the measured order, where the mark was 75% and chance gives 50%. Those cases rest on seven slabs, and no other ligand or sort of surface was tested. With two or more ligands on the atom, one search alone can miss a far lower form. "], "members": [{"member": "amorphous AlF₃", "note": "[surface] + 2 Hhfac → [vacancy] + AlF(hfac)₂ + 2 HF. Its own record lists a doubt.", "r²SCAN+rVV10": 3.32, "HSE06-D3(BJ)": 2.89, "rev-vdW-DF2": 2.86, "RPBE": 1.97, "ωB97M-V": 3.12}, {"member": "α-AlF₃(01-12) at its fivefold site", "note": "[surface] + 2 Hhfac → [vacancy] + AlF(hfac)₂ + 2 HF. In r²SCAN+rVV10 the vacancy can heal by 0.7 eV.", "r²SCAN+rVV10": 4.62, "HSE06-D3(BJ)": 4.19, "rev-vdW-DF2": 3.93, "RPBE": 2.77, "ωB97M-V": 4.38}, {"member": "α-AlF₃(01-12) at its sixfold site", "note": "[surface] + 2 Hhfac → [vacancy] + AlF(hfac)₂ + 2 HF. In r²SCAN+rVV10 the vacancy can heal by 0.8 eV.", "r²SCAN+rVV10": 4.69, "HSE06-D3(BJ)": 4.26, "rev-vdW-DF2": 3.98, "RPBE": 2.86, "ωB97M-V": 4.44}, {"member": "α-AlF₃(01-12) with one added AlF₃ unit", "note": "[surface] + 2 Hhfac → [vacancy] + AlF(hfac)₂ + 2 HF. Its own record lists a doubt.", "r²SCAN+rVV10": 2.44, "HSE06-D3(BJ)": 2.15, "rev-vdW-DF2": 2.02, "RPBE": 1.35, "ωB97M-V": 2.24}, {"member": "α-AlF₃(11-20)", "note": "[surface] + 2 Hhfac → [vacancy] + AlF(hfac)₂ + 2 HF. In r²SCAN+rVV10 the vacancy can heal by 0.9 eV.", "r²SCAN+rVV10": 3.21, "HSE06-D3(BJ)": 2.87, "rev-vdW-DF2": 2.69, "RPBE": 1.77, "ωB97M-V": 2.98}], "agreement": {"margin": 0.03, "all methods but RPBE": {"on_each_member's_sign": {"agree": 5, "disagree": 0}, "on_each_pair's_order": {"agree": 9, "disagree": 0, "too_close_to_tell": 1}}, "all methods": {"on_each_member's_sign": {"agree": 5, "disagree": 0}, "on_each_pair's_order": {"agree": 9, "disagree": 0, "too_close_to_tell": 1}}, "HSE06-D3(BJ) against r²SCAN+rVV10": {"on_each_member's_sign": {"agree": 5, "disagree": 0}, "on_each_pair's_order": {"agree": 9, "disagree": 0, "too_close_to_tell": 1}, "mean_difference": -0.384, "mean_absolute_difference_as_percent_of_the_mean_size": 10.5, "mean_absolute_difference_in_changes_between_members_as_percent_of_their_mean_size": 6.3}, "rev-vdW-DF2 against r²SCAN+rVV10": {"on_each_member's_sign": {"agree": 5, "disagree": 0}, "on_each_pair's_order": {"agree": 10, "disagree": 0}, "mean_difference": -0.56, "mean_absolute_difference_as_percent_of_the_mean_size": 15.3, "mean_absolute_difference_in_changes_between_members_as_percent_of_their_mean_size": 13.7}, "ωB97M-V against r²SCAN+rVV10": {"on_each_member's_sign": {"agree": 5, "disagree": 0}, "on_each_pair's_order": {"agree": 10, "disagree": 0}, "mean_difference": -0.224, "mean_absolute_difference_as_percent_of_the_mean_size": 6.1, "mean_absolute_difference_in_changes_between_members_as_percent_of_their_mean_size": 2.4}, "RPBE against r²SCAN+rVV10": {"on_each_member's_sign": {"agree": 5, "disagree": 0}, "on_each_pair's_order": {"agree": 10, "disagree": 0}, "mean_difference": -1.51, "mean_absolute_difference_as_percent_of_the_mean_size": 41.4, "mean_absolute_difference_in_changes_between_members_as_percent_of_their_mean_size": 33.8}}}]}